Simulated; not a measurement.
{"formula": "Tm3FeSi3", "space_group": "C2/m", "property": "orbital make-up of the electronic states", "method": {"name": "r²SCAN, with Löwdin's projections of the states", "program": "our DFT code", "known_error": "In our tests on 61 crystals, our DFT code and VASP agreed within 0.05 eV on a centre and 1 point on a share nine times in ten, but another choice of orbitals often changes a share by 10 to 60% of itself, and typically moves a centre by 0.1 eV, or by 0.3 for an early metal's d and 0.7 for a metal's p."}, "notes": ["Our DFT code projects the states on free atoms' orbitals, made orthogonal by Löwdin's method, and our own script averages over energy, so counts and shares are approximate.", "A shell's centre is the mean energy of the middle 80% of its filled states, over all its element's atoms, and its marks are the means around their 10% and 90% points. Its count includes its share of the bonds, so a formally empty shell has one too.", "Energies are from the Fermi level, and states are counted down to −12 eV, or −17 for Tm 5d and Si 3p. A shell may have gaps between its marks, so its centre is a mean and needn't be a level. Weight in a distant band can pull a mark far out, and the centre too.", "Densities of states are of both spins, and are converged to about 5%, except beside narrow peaks and in dips. Those at the Fermi level are averaged over about 0.1 eV, so beside a steep edge they take in its tail.", "The rest of the states lies in shells that aren't named, such as most elements' outer s, or in no orbital, as between the atoms. Most metals' empty p shells aren't projected on, so their neighbours' counts and shares take in part of that weight.", "The d shell of Tm is wide enough to take in part of the neighbours' states, so its weight in the filled states and at the Fermi level can be too high.", "The remaining notes are on the crystal's structure and ground state.", "Tm is calculated as trivalent, with its 4f electrons held in the core, so their moment and levels are left out. Its PAW file is pslibrary's, regenerated with an added f projector that was set by agreement with VASP.", "r²SCAN puts the magnetic metals Cr, Fe and Co too low in energy beside many of their compounds, so one that has been made can seem unstable, most of all where that element is among its competing phases.", "r²SCAN can give a metal moments that are too large, or that the real one lacks, and can choose the wrong order."], "caution": "The crystal's structure or ground state is in some doubt; see the notes after the results.", "values": {"filled_shells": {"Tm 5d": {"electrons_per_atom": 2.2, "centre_eV": -2.32, "lower_mark_eV": -7.1, "upper_mark_eV": -0.3}, "Fe 3d": {"electrons_per_atom": 6.8, "centre_eV": -2.27, "lower_mark_eV": -3.9, "upper_mark_eV": -0.5}, "Si 3p": {"electrons_per_atom": 3.0, "centre_eV": -2.94, "lower_mark_eV": -5.9, "upper_mark_eV": -1.1}}, "states_at_the_fermi_level_per_eV_per_atom": 0.45, "mean_states_per_eV_per_atom_in_ranges_from_the_fermi_level": {"−1.5 to 0 eV": 0.64, "−0.3 to 0 eV": 0.73, "0 to 0.3 eV": 0.36, "0 to 1.5 eV": 0.49}, "shares_at_the_fermi_level_percent": {"Tm 5d": 55, "Fe 3d": 23, "Si 3p": 15, "the rest": 8}, "states_at_the_fermi_level_per_eV_per_atom_of_its_element": {"Tm 5d": 0.58, "Fe 3d": 0.72, "Si 3p": 0.16}}, "structure": {"cell": {"a": 10.324, "b": 4.131, "c": 13.37, "beta": 110.77}, "sites": [["Tm", "4i", 0.0256, 0, 0.3786], ["Tm", "4i", 0.1015, 0, 0.9208], ["Tm", "4i", 0.2474, 0, 0.2277], ["Fe", "4i", 0.2547, 0, 0.5901], ["Si", "4i", 0.362, 0, 0.4566], ["Si", "4i", 0.3856, 0, 0.9247], ["Si", "4i", 0.451, 0, 0.7625]], "relaxed_in": "r²SCAN", "starting_structure": "a calculated one from the Materials Project"}, "ground_state": {"method": "r²SCAN", "program": "our DFT code", "energy_above_hull_meV_per_atom": 2, "magnetic_order_without_4f_moments": "antiferromagnetic"}, "notes_on_the_results": {"notes": ["Within 1.5 eV of the Fermi level the density of states, per eV and atom and averaged over about 0.1 eV, is highest (0.75) at −0.20 eV. Within 1.5 eV of the Fermi level it is lowest (0.34) at +0.10 eV.", "The remaining notes are on the crystal's structure and ground state.", "In its magnetic order, a distortion shifts atoms by up to 0.02 Å, which is averaged out in the structure that is given."]}, "run_times": {"this_property": ["Our DFT code, r²SCAN single point with density of states (28 atoms, 105 k-points, 702-point k-mesh for the density of states, spin-polarised): 7.8 min on 16 vCPUs (AMD EPYC)."]}}